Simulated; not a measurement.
{"formula": "MoRhPt", "space_group": "Imm2", "property": "optical response and colour of a metal", "method": {"name": "r²SCAN", "program": "dft", "known_error": "In our tests on 21 metals, its reflectance near 633 nm missed the measured one by 4 percentage points in the median, but by 19 to 28 in copper, TiN and AuAl₂, and in an earlier test by 38 in VN."}, "notes": ["The spectrum is that of independent particles, without local fields or spin–orbit coupling. The free electrons' damping isn't calculated, but taken as 0.1 eV. The transitions between bands are smeared by 0.1 eV, and their lifetimes, which would smooth peaks and dips, are left out.", "A reflectance is a flat surface's at normal incidence, and the colour is that of its mirror reflection in daylight. They and ε are means over polarisations. The film is free-standing and has that mean ε, and the sunlight is AM1.5G. The sphere is far smaller than the wavelength, and a value for a range is a mean over photon energy.", "The lowest plasmon is taken as the first energy at which ε₁ rises through zero with an ε₂ under 2, or under 5 if that zero is sharp."], "values": {"unscreened_plasma_energy_of_free_electrons_eV": 6.6, "least_unscreened_plasma_energy_over_polarisations_eV": 4.49, "polarisation_of_plasmon_and_onset": "along a", "lowest_plasmon_eV": null, "interband_onset_eV": null, "reflectance_percent": {"450 nm": 70, "550 nm": 66, "633 nm": 66, "650 nm": 66}, "permittivity_at_633_nm": {"ε1": 2.5, "ε2": 47}, "interband_ε2": {"0.5 eV": 49, "0.75 eV": 40, "1 eV": 41, "1.25 eV": 45, "1.5 eV": 46, "2 eV": 46, "3 eV": 31, "5 eV": 7.4}, "colour_CIELAB": {"L*": 85, "a*": 0, "b*": -3, "C*": 3}, "sunlight_absorbed_by_an_opaque_piece_percent": 32, "daylight_through_a_10_nm_film_percent": 7, "width_of_hyperbolic_range_eV": 0.0, "absorption_of_a_small_sphere_in_water_um2_per_um3": {"400 to 700 nm": 6.1, "700 to 1350 nm": 2.6}, "mean_interband_ε2_from_800_to_2500_nm": 43}, "structure": {"cell": {"a": 2.731, "b": 3.887, "c": 8.294}, "sites": [["Mo", "2a", 0, 0, 0], ["Rh", "2a", 0, 0, 0.3414], ["Pt", "2a", 0, 0, 0.6692]], "relaxed_in": "r²SCAN", "starting_structure": "a calculated one from the Alexandria database"}, "ground_state": {"method": "r²SCAN", "program": "dft", "energy_above_hull_meV_per_atom": 1, "magnetic_order": "none"}, "notes_on_the_results": {"notes": ["The free electrons' plasma energy is 6.60 eV (8.6 along a, 6.0 along b and 4.5 along c). The plasmon is given for light polarised along a, where the crystal conducts best. That polarisation's ε₁ first rises through zero at 2.03 eV, but with an ε₂ of 35 that is too damped to count as a plasmon. That polarisation has no plasmon up to 24 eV.", "Up to 8 eV, the mean ε₂ of the transitions between bands has local peaks of 47 at 0.6 eV and 51 at 1.8 eV. For light polarised along a, the ε₂ of the transitions between bands is already over 1 at 0.3 eV, the lowest energy that is looked at, so no onset is given.", "At 633 nm, by axis, ε is −2.0 + 34i along a, 5.1 + 47i along b and 4.5 + 60i along c. Depending on the polarisation, it reflects 63% along a, 65% along b and 69% along c, a contrast of 6 points.", "The absorption of a small sphere of it in water has no strong, clear peak between 0.5 and 5 eV, but rises to 52 μm² per μm³ by 5 eV. The sphere's plasmon needs ε₁ near −3.5 and a small ε₂.", "From 0.61 eV to 2.03 eV, ε₁ is negative for one polarisation and positive for another, and that is the widest of several such stretches. But to count as hyperbolic it has to be larger in size than ε₂ in both, and no such range is 0.05 eV wide. Within that stretch it comes nearest at 1.01 eV, where ε is −35 + 43i along a, 7.2 + 54i along b and 32 + 39i along c."]}, "run_times": {"this_property": ["r²SCAN single point with independent-particle optics (3 atoms, 1,296 k-points, 56 bands, k·p interpolation between the k-points): 59 s on 4 vCPUs (AMD EPYC)."]}}